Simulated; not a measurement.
{"formula": "MgAg2", "space_group": "Cmcm", "property": "orbital make-up of the electronic states", "method": {"name": "r²SCAN, with Löwdin's projections of the states", "program": "our DFT code", "known_error": "In our tests on 61 crystals, our DFT code and VASP agreed within 0.05 eV on a centre and 1 point on a share nine times in ten, but another choice of orbitals often changes a share by 10 to 60% of itself, and typically moves a centre by 0.1 eV, or by 0.3 for an early metal's d and 0.7 for a metal's p."}, "notes": ["Our DFT code projects the states on free atoms' orbitals, made orthogonal by Löwdin's method, and our own script averages over energy, so counts and shares are approximate.", "A shell's centre is the mean energy of the middle 80% of its filled states, over all its element's atoms, and its marks are the means around their 10% and 90% points. Its count includes its share of the bonds, so a formally empty shell has one too.", "Energies are from the Fermi level, and states are counted down to −12 eV. A shell may have gaps between its marks, so its centre is a mean and needn't be a level. Weight in a distant band can pull a mark far out, and the centre too.", "Densities of states are of both spins, and are converged to about 5%, except beside narrow peaks and in dips. Those at the Fermi level are averaged over about 0.1 eV, so beside a steep edge they take in its tail."], "caution": "Some of these results are doubtful; see the notes after them.", "values": {"filled_shells": {"Ag 4d": {"electrons_per_atom": 9.9, "centre_eV": -5.12, "lower_mark_eV": -6.1, "upper_mark_eV": -4.0}}, "states_at_the_fermi_level_per_eV_per_atom": 0.29, "mean_states_per_eV_per_atom_in_ranges_from_the_fermi_level": {"−1.5 to 0 eV": 0.29, "−0.3 to 0 eV": 0.3, "0 to 0.3 eV": 0.29, "0 to 1.5 eV": 0.26}, "shares_at_the_fermi_level_percent": {"Ag 4d": 7, "the rest": 93}, "states_at_the_fermi_level_per_eV_per_atom_of_its_element": {"Ag 4d": 0.032}}, "structure": {"cell": {"a": 3.23, "b": 14.177, "c": 4.641}, "sites": [["Mg", "4c", 0, 0.0981, 0.25], ["Ag", "4c", 0, 0.4332, 0.25], ["Ag", "4c", 0, 0.7658, 0.25]], "relaxed_in": "r²SCAN", "starting_structure": "a calculated one from the Alexandria database"}, "ground_state": {"method": "r²SCAN", "program": "our DFT code", "energy_above_hull_meV_per_atom": 20, "magnetic_order": "none"}, "notes_on_the_results": {"notes": ["Within 1.5 eV of the Fermi level the density of states, per eV and atom and averaged over about 0.1 eV, is highest (0.32) at −0.40 eV. Within 1.5 eV of the Fermi level it is lowest (0.22) at the upper end of that range.", "The rest of the states lies in shells that aren't named, such as most elements' outer s, or in no orbital, as between the atoms. At the Fermi level it is so large that the named shells are a poor description. Most metals' empty p shells aren't projected on, so their neighbours' counts and shares take in part of that weight.", "The remaining notes are on the crystal's structure and ground state.", "Another structure of this formula, one from the Materials Project in space group Cmcm too but with its atoms arranged differently, lies 6 meV per atom below the crystal."]}, "run_times": {"this_property": ["Our DFT code, r²SCAN single point with density of states (6 atoms, 968 k-points, 6,174-point k-mesh for the density of states): 18 s on 16 vCPUs (AMD EPYC)."]}}